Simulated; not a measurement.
{"formula": "Ba3GeO5", "space_group": "R3m", "property": "elastic stiffness", "method": {"name": "r²SCAN, from the stresses under small strains with the atoms relaxed, at 0 K", "program": "dft", "known_error": "In our tests of r²SCAN on semiconductors and insulators without moments, the bulk modulus was typically 6% from the measured one (167 crystals), and the shear modulus 4%, mostly too high (57)."}, "notes": ["The remaining notes are on the crystal's structure and ground state.", "The gap in r²SCAN is typically 20 to 30% too narrow, by our tests."], "caution": "Some of these results are doubtful; see the notes after them.", "structure": {"cell": {"a": 7.97, "c": 28.651}, "sites": [["Ba", "9b", 0.1569, 0.8431, 0], ["Ba", "9b", 0.1709, 0.8291, 0.7739], ["Ba", "9b", 0.1718, 0.8282, 0.5516], ["Ge", "3a", 0, 0, 0.226], ["Ge", "3a", 0, 0, 0.443], ["Ge", "3a", 0, 0, 0.6618], ["O", "3a", 0, 0, 0.0584], ["O", "3a", 0, 0, 0.288], ["O", "3a", 0, 0, 0.5042], ["O", "3a", 0, 0, 0.6004], ["O", "3a", 0, 0, 0.8185], ["O", "3a", 0, 0, 0.9421], ["O", "9b", 0.1208, 0.8792, 0.6819], ["O", "9b", 0.2122, 0.7878, 0.0898], ["O", "9b", 0.2125, 0.7875, 0.872]], "relaxed_in": "r²SCAN", "starting_structure": "a calculated one from the Materials Project"}, "values": {"bulk_modulus_GPa": null, "shear_modulus_GPa": null, "young_modulus_GPa": null, "poisson_ratio": null, "elastically_stable": null, "elastic_constants_GPa": null, "density_g_per_cm3": 5.35}, "measured": ["Measured on Ba3GeO5 (tetragonal): density 5.79 g/cm³."], "ground_state": {"method": "r²SCAN", "program": "dft", "energy_above_hull_meV_per_atom": 60, "magnetic_order": "none"}, "notes_on_the_results": {"notes": ["A strain of about 1% moves atoms by up to 1.01 Å, and that cell ends about 8 meV per atom below the relaxed crystal. So the crystal is unstable, or only a small barrier keeps it from a lower structure, and there are no reliable elastic constants. Atoms of the site O8, counting that element's sites in the structure's order, move furthest, one of them roughly along [02−1], under the strain ε₁ = +1% (x along a and y in the plane of a and b).", "A linear fit to the stresses all the same gives, in GPa, C₁₁ = 84.3, C₁₂ = 19.1, C₁₃ = 2.6, C₃₃ = 59.8, C₄₄ = 23.7, C₁₄ = −2.8 (atoms relaxed under strains of about 1%, x along a and y in the plane of a and b). Hill's mean of those gives a bulk modulus of 29.9 GPa and a shear modulus of 28.9 GPa. These numbers may be far off, and don't count as results.", "That fit includes the lower structure's stress, so its numbers aren't this crystal's.", "The remaining notes are on the crystal's structure and ground state.", "The crystal lies 60 meV per atom above another structure of this formula, one from the Materials Project in space group P4/ncc."]}, "run_times": {"this_property": ["r²SCAN relaxation in a fixed cell for the elastic constants, 4 runs (27 atoms, 49 k-points): from 54 s to 89 s (both of those: 11 steps) on 16 vCPUs (AMD EPYC), summing to 5.2 min."]}}